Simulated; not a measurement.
{"formula": "TbRhGe", "space_group": "Pnma", "property": "optical response and colour of a metal", "method": {"name": "r²SCAN", "program": "our DFT code", "known_error": "In our tests on 21 metals, its reflectance near 633 nm missed the measured one by 4 percentage points in the median, but by 19 to 28 in copper, TiN and AuAl₂, and in an earlier test by 38 in VN."}, "notes": ["The spectrum is that of independent particles, without local fields or spin–orbit coupling. The free electrons' damping isn't calculated, but taken as 0.1 eV. The transitions between bands are smeared by 0.1 eV, and their lifetimes, which would smooth peaks and dips, are left out.", "A reflectance is a flat surface's at normal incidence, and the colour is that of its mirror reflection in daylight. They and ε are means over polarisations. The film is free-standing and has that mean ε, and the sunlight is AM1.5G. The sphere is far smaller than the wavelength, and a value for a range is a mean over photon energy.", "The 4f electrons of Tb are held in the core, so every transition from or to them is missing.", "The lowest plasmon is taken as the first energy at which ε₁ rises through zero with an ε₂ under 2, or under 5 if that zero is sharp. The strongest peak of energy loss can lie far higher. Over 8 eV ε₁ often grazes zero, so the plasmon can be many eV wide, and another zero could have counted. Its energy hasn't been tested against measurement.", "The remaining notes are on the crystal's structure and ground state.", "Tb is calculated as trivalent, with its 4f electrons held in the core, so their moment and levels are left out. Its PAW file is pslibrary's, regenerated with an added f projector that was set by agreement with VASP."], "values": {"unscreened_plasma_energy_of_free_electrons_eV": 3.08, "least_unscreened_plasma_energy_over_polarisations_eV": 2.69, "polarisation_of_plasmon_and_onset": "along b", "lowest_plasmon_eV": 16.11, "interband_onset_eV": null, "reflectance_percent": {"450 nm": 43, "550 nm": 46, "633 nm": 44, "650 nm": 43}, "permittivity_at_633_nm": {"ε1": 6.2, "ε2": 15}, "interband_ε2": {"0.5 eV": 36, "0.75 eV": 35, "1 eV": 31, "1.25 eV": 23, "1.5 eV": 18, "2 eV": 15, "3 eV": 12, "5 eV": 8.3}, "colour_CIELAB": {"L*": 73, "a*": -1, "b*": 2, "C*": 3}, "sunlight_absorbed_by_an_opaque_piece_percent": 50, "daylight_through_a_10_nm_film_percent": 29, "width_of_hyperbolic_range_eV": 0.0, "absorption_of_a_small_sphere_in_water_um2_per_um3": {"400 to 700 nm": 15, "700 to 1350 nm": 6.7}, "mean_interband_ε2_from_800_to_2500_nm": 29}, "structure": {"cell": {"a": 6.953, "b": 4.312, "c": 7.506}, "sites": [["Tb", "4c", 0.0003, 0.25, 0.1957], ["Rh", "4c", 0.3455, 0.25, 0.9309], ["Ge", "4c", 0.2091, 0.25, 0.6032]], "relaxed_in": "r²SCAN", "starting_structure": "a calculated one from the Materials Project"}, "ground_state": {"method": "r²SCAN", "program": "our DFT code", "energy_above_hull_meV_per_atom": 0, "magnetic_order_without_4f_moments": "none"}, "notes_on_the_results": {"notes": ["The free electrons' plasma energy is 3.08 eV (2.7 along a, 3.6 along b and 2.9 along c). The plasmon is given for light polarised along b, where the crystal conducts best. That polarisation's ε₁ first rises through zero at 0.66 eV, but with an ε₂ of 26 that is too damped to count as a plasmon. The lowest zero that is sharp, or has little loss, is the plasmon at 16.11 eV.", "For light polarised along b, the ε₂ of the transitions between bands is already over 1 at 0.3 eV, the lowest energy that is looked at, so no onset is given. A clear window, in which it stays under 1 just above the plasmon, is looked for only where the plasmon lies under 5 eV.", "At 633 nm, depending on the polarisation, it reflects 41% along a, 45% along b and 45% along c, a contrast of 5 points by the unrounded values.", "The absorption of a small sphere of it in water has no strong, clear peak between 0.5 and 5 eV, but rises to 49 μm² per μm³ by 5 eV. The sphere's plasmon needs ε₁ near −3.5 and a small ε₂.", "From 0.88 eV to 1.62 eV, ε₁ is negative for one polarisation and positive for another, and that is the widest of several such stretches. But to count as hyperbolic it has to be larger in size than ε₂ in both, and no such range is 0.05 eV wide. Within that stretch it comes nearest at 1.12 eV, where ε is 2.5 + 32i along a, 4.7 + 20i along b and −6.1 + 30i along c."]}, "run_times": {"this_property": ["Our DFT code, r²SCAN single point with independent-particle optics (12 atoms, 280 k-points, 106 empty bands): 29 min on 4 vCPUs (AMD EPYC)."]}}